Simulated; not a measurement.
{"film": "amorphous In–Ga–Zn oxide (In:Ga:Zn = 2:3:1)", "defect": "a proton", "series": "Protons in whole cells of amorphous In–Ga–Zn oxides, from film to film", "method": "Plane-wave PAW DFT in our DFT code, at the one k-point (¼, ¼, ¼) and at the film's own fixed lattice. r²SCAN found the structures, with the middle of a smooth cutoff at 330 eV in the searches and then at 540 eV. HSE06, DD-PBE0 and HISS are single points at those structures, at 510 eV. DD-PBE0 has 1/ε∞ = 0.282 of exact exchange, by the film's calculated ε∞, and HISS is a double range-separated hybrid. An even number of electrons was relaxed without spin, and then tested for a lower magnetic state in r²SCAN, but not in the hybrids. \"HSE06, relaxed\" has each structure converged again in HSE06. The search alone was at the k-point (½, ½, ½). A site is named by the metals about its O in the perfect film. The proton was relaxed from three starts on every O, and from more on the lower ones, with no anneal of the film. The hydride was relaxed in holes throughout the cell, and again about the lowest. A minimum or a hop wasn't kept if its atoms that move over 0.5 Å are 20 or more, and form a chain across the cell, and so join their own images. A glass can relax for good when it's disturbed. So at low or limiting minima the defect was undone and the film relaxed, and any gain of over 0.05 eV was added back there, and at each minimum that is nearer to that film than to the first. That test can miss a gain, so a low site may still owe some of its depth to one. It can also find a gain that a form hadn't taken, which puts that form too high. H⁻ was also searched at a few single sites of the same cell, at (¼, ¼, ¼) and with its hops. The lowest of those forms count too where, after tests for a chain and for a gain, they lie clearly under the others in r²SCAN or in a hybrid's single point. At −1, H was also searched throughout the cell as a hydroxyl beside two electrons that metals trap, mostly by drawing two metals together as the O between them made way. That search was at (¼, ¼, ¼), and passed over any form whose undoing left the glass itself lower. Each such form has its own correction for images. It had no hops, so how fast it arises is unknown. The table's energies are r²SCAN single points at 540 eV on the search's structures. An O's lowest minimum may also be one that the search for hops came upon, and the low sites were searched hardest. The cell's lowest were relaxed again at 540 eV. A linear fit of ours, of the hybrids' energies to interatomic distances, then picked any further minima of charge +1 that a hybrid might put under the lowest, and up to three of those were converged too. One was passed over if it lay in another relaxed film, or if its own or a neighbour's undoing showed a gain in r²SCAN, or by that fit one of over half its depth in a hybrid. No value is the fit's. A formation energy has the Fermi level at the same method's conduction edge, with the atoms at rest, counts O from ½O₂ and H from ½H₂, and has Kumagai and Oba's correction for a charge's images, as the mean over the cell's converged structures at that charge. The level is the Fermi level at which the lowest forms that were found at the two charges tie, wherever they lie in the cell. It's counted from that edge, so one in the gap is negative. Lengths, charges and harmonic wavenumbers are r²SCAN's. In, Ga and Zn count as bonded to O within 2.65, 2.35 and 2.5 Å, and to H within 2.45, 2.2 and 2.25. A bond to O is broken or made if it passes that by 0.15 Å on both sides.", "film's_making": "The film is modelled by 8 cubic, periodic and stoichiometric cells of 174 atoms, with no surface and no hydrogen of their own. A learned potential cooled each from a melt, at 10 K/ps from 1,900 to 700 K, at no pressure. r²SCAN relaxed the cells to zero pressure, though a cube keeps a shear stress of about 1 GPa, and aged them: it put a vacancy (neutral, and +2) or a proton at each O, or a hydride beside each metal atom, relaxed, undid that and relaxed again, and kept any form that was over 0.04 eV lower with no O–O or metal–metal bond. A wider search can still find lower ones. A sputtered or ALD film isn't made so, and its structure may differ.", "known_errors": "In six cells of different compositions, r²SCAN's search for the proton went on with more starts at every O and about 70% more hops, which lowered the lowest site in one, by 0.06 eV. An anneal by a learned potential, of 32 ps at up to 900 K, then led to a deeper site in two, by 0.12 and 0.18 eV (9 and 15% of the long-range barrier), or in all six, by up to 0.5, if changes that span the cell count. None of those cells was of lowered density. Some of a site's depth in a hybrid may be a gain of the film's that r²SCAN lacks. The remaining tests were of defects at single sites in such films. Forms in five compositions were relaxed again in cells eight times as large, in r²SCAN at the lower cutoff and with no new search. Some bare vacancies then gave their electrons to the band, and fell by 0.4 to 1.5 eV (30% of r²SCAN's gap or more), so the small cell can hold forms that a film wouldn't. They were all three neutral ones whose filled level lay within 0.3 eV of the conduction edge, three of 13 from there to 0.7, and seven of nine at +1 within 0.6, but none of 13 deeper forms. With electrons kept at the defect, 39 levels moved by 0.05 eV (root mean square; 4% of that gap), and 81 formation energies by 0.06, but 20 others, in which more than five atoms move over 0.5 Å, by 0.18 (15%). At the same structures, 16 r²SCAN levels differed in VASP by 0.04 eV, and 40 formation energies by 0.07 (root mean squares; 3 and 5% of the gap). From each method's conduction edge, 29 levels lay on average 0.57 eV higher in r²SCAN than in the RPA with G₀W₀'s edge, and 0.40 higher in HSE06 (19 and 14% of G₀W₀'s gap). DD-PBE0's and HISS's differed from the RPA's by 2 and 5% of it (root mean squares), though their gaps are 17% wider. Those tests were made before the hydroxyl was searched at −1. With about twice the starts its energy stayed within 0.05 eV at 17 of 24 sites, fell at six, by up to 0.3 eV (about 25% of r²SCAN's gap), and rose at one, by 0.4. A site then also starts from the whole cell's other minima, which lowered about one in eight, by a median of 0.3 eV and up to 1.2. Others may be missed by as much. In cells eight times as large, 20 forms with two electrons trapped beside one H were relaxed again too. Five of the nine whose filled level lay over r²SCAN's conduction edge or within 0.3 eV of it gave them to the band, but none of 11 deeper ones. With their electrons kept, their levels moved by 0.05 eV (root mean square; 3% of r²SCAN's gap). With the hydroxyl, 13 r²SCAN levels differed in VASP by 0.02 eV (2% of the gap), and 11 lay on average 0.57 eV over the RPA's, HSE06's 0.36 over, DD-PBE0's 0.04 under and HISS's 0.06 over (19, 12, 1 and 2% of G₀W₀'s gap). The correction for images puts its whole charge at the H, which by a model of two point charges lowers its level by about 0.02 eV.", "lab_check": "We found no measured thermodynamic level or formation energy of this defect in an amorphous film, so those and their trends with composition are unchecked. r²SCAN and HSE06 make H a shallow donor in crystalline ZnO, In₂O₃ and β-Ga₂O₃, as H or muonium is observed to be, while DD-PBE0 and HISS put its (+1/−1) level 0.3 eV under β-Ga₂O₃'s conduction edge. In dense amorphous InGaZnO₄ each method makes the lowest H⁺ stabler than the lowest H⁻ up to the conduction edge, in all eight cells, and in HSE06 no neutral atom was stable at any of 58 sites, as measured carriers and muons imply. A hydroxyl beside two trapped electrons, which was searched after that check, is stabler than the cell's lowest H⁺ at the edge in one of them in DD-PBE0 and HISS, and in none in r²SCAN or HSE06. With no bar set, H⁻'s filled level there (at the 50 or so sites where it stood out from the valence band) was on average 27% shallower in HSE06 than a measured state that grows with H but may be OH's, and 3 to 6% deeper in HISS and DD-PBE0. Five of hydrogen's harmonic wavenumbers in crystalline ZnO and In₂O₃ were 5.3% from measured ones in r²SCAN (root mean square, with the stretches' anharmonicity taken out), which just misses our bar of 5%. HSE06's gap of amorphous InGaZnO₄ is 21% under measured ones, and DD-PBE0's and HISS's are 8 to 9% over.", "cell": {"name": "cell 4", "atoms": "In24 Ga36 Zn12 O102", "side_Å": 13.04, "film's_density_g/cm³": 5.81, "defects_per_cm³": "5e+20"}, "table_in_r²SCAN": {"columns": "the O and its metals; and at its lowest minimum, H's distances to that O and to the next in Å, the furthest move of an atom of the film in Å, and the energy. Energies are in eV, over the table's lowest.", "rows": ["72 InGaZn 0.993 1.70 0.2 0.80", "73 InGaZn 0.967 2.40 0.8 0.56", "74 InGa2 1.033 1.49 0.9 0.76", "75 In2Zn 0.984 2.03 0.3 0.39", "76 InGa2 0.973 2.23 0.2 1.15", "77 In2GaZn 0.994 1.71 0.8 0.57", "78 Ga3 0.978 1.96 0.2 0.39", "79 Ga3 1.039 1.51 0.9 0.73", "80 In2Ga 1.005 1.56 0.9 0.78", "81 In3 0.979 2.10 0.6 0.58", "82 Ga2Zn 0.970 2.52 1.6 0.86", "83 Ga2Zn2 0.998 1.60 1.0 1.13", "84 InGa2 0.982 1.77 0.4 1.03", "85 In2Ga2 1.062 1.43 0.4 1.53", "86 InGaZn2 0.981 2.03 1.2 1.13", "87 In3Ga 0.999 1.67 0.5 1.09", "88 InGa2 0.996 1.60 0.5 1.10", "89 InGa2 0.976 2.36 0.9 0.82", "90 In2GaZn 0.981 1.88 0.4 1.23", "91 InGa2Zn 1.010 1.66 0.8 1.23", "92 In3Zn 0.999 1.71 0.7 0.64", "93 In2Ga2 1.038 1.49 1.0 0.76", "94 InGaZn 0.993 1.90 0.6 0.63", "95 Ga2Zn 0.976 2.21 0.3 0.48", "96 Ga2Zn 0.999 1.62 1.0 0.76", "97 In3Ga 1.007 1.54 0.6 0.95", "98 Ga3 0.976 2.35 0.3 1.76", "99 InGa2 0.976 2.39 0.4 1.58", "100 In2Ga 0.979 1.86 0.3 1.02", "101 InGa2 0.999 1.58 1.0 0.72", "102 In2Ga 0.979 2.24 0.4 1.10", "103 InGa2 0.963 2.49 0.2 0.85", "104 InGaZn 1.022 1.66 0.4 0.97", "105 In2GaZn 0.970 2.65 0.8 1.66", "106 Ga2Zn 1.007 1.70 0.4 0.99", "107 InGa2 0.971 2.49 1.1 0.51", "108 Ga2 1.013 1.53 1.2 0.39", "109 In2Ga 0.980 1.83 1.1 0.94", "110 Ga3 0.971 2.47 1.0 0.95", "111 Ga2Zn 1.010 1.68 0.3 1.14", "112 InGaZn 1.000 1.75 0.4 1.24", "113 In3Ga 0.978 1.86 1.0 1.14", "114 InGa2 0.985 2.20 0.8 1.43", "115 In2Ga 0.983 1.88 0.4 0.75", "116 In2Ga 0.989 1.89 0.7 0.61", "117 Ga3 0.975 2.47 0.3 1.15", "118 InGa2Zn 0.987 1.80 0.5 1.16", "119 Ga2Zn 0.979 1.86 2.2 0.62", "120 In3Zn 0.977 1.98 0.6 1.25", "121 Ga2Zn 0.985 1.86 0.8 0.74", "122 In2Ga 0.975 2.24 0.8 1.12", "123 Ga3 1.015 1.61 0.4 0.58", "124 In2Ga 0.985 1.74 0.5 0.77", "125 Ga3 1.041 1.56 0.7 0.96", "126 InGa2 0.974 2.14 0.4 0.63", "127 InGa2 1.013 1.59 0.5 1.29", "128 InGaZn2 0.975 2.09 0.7 1.90", "129 In2Ga 0.979 2.04 0.9 0.76", "130 Ga3 0.986 1.76 0.6 0.37", "131 InGa2 0.981 2.29 0.4 1.12", "132 In2Ga 0.973 2.27 0.4 0.97", "133 In2GaZn 0.988 1.60 0.5 1.13", "134 In2Ga 0.998 1.74 0.7 1.14", "135 In2Zn 1.011 1.61 0.4 1.41", "136 InGa2 1.022 1.61 0.5 1.26", "137 In2Zn2 0.980 2.04 0.8 0.77", "138 Ga3 0.972 2.39 0.7 1.16", "139 InGa2Zn 0.979 2.01 0.3 1.42", "140 GaZn2 1.017 1.56 0.9 0.91", "141 InGa2Zn 1.031 1.52 0.9 1.46", "142 Ga3 0.991 1.90 0.4 1.75", "143 InGa2 0.996 1.83 0.2 1.18", "144 Ga3 1.020 1.61 0.9 1.01", "145 In2Ga 0.979 1.83 1.0 0.37", "146 In2Ga2 1.000 1.67 0.3 2.13", "147 In2GaZn 0.970 2.36 0.9 0.00", "148 GaZn2 0.969 2.42 1.2 0.62", "149 InGa3 1.025 1.60 0.7 1.28", "150 InGa2 0.977 2.08 0.2 0.80", "151 InGa2 0.979 2.15 0.5 0.98", "152 InGa2 1.002 1.74 1.0 0.99", "153 Ga2Zn 0.973 2.39 0.3 0.97", "154 InZn2 0.994 1.77 0.3 0.53", "155 Ga3Zn 1.027 1.52 0.4 1.04", "156 In2Ga 0.996 1.82 0.8 0.91", "157 In4 0.997 1.68 0.6 1.30", "158 In4 0.978 2.07 0.9 1.08", "159 GaZn2 0.983 2.20 0.5 0.78", "160 Ga2Zn2 0.974 2.15 0.6 1.88", "161 In2Ga 1.005 1.79 0.4 0.89", "162 In2Ga 0.975 2.02 0.4 0.83", "163 In2GaZn 1.014 1.56 0.9 1.07", "164 InGa2 0.991 1.75 0.2 0.87", "165 InGaZn 1.007 1.76 0.9 0.59", "166 InGa2 1.015 1.59 0.3 0.72", "167 GaZn2 0.989 1.93 0.3 0.56", "168 In2Ga 1.017 1.54 0.5 0.93", "169 InGa2 0.987 1.84 0.9 1.22", "170 In3Zn 1.065 1.38 0.7 2.14", "171 In2Zn 0.972 2.46 0.4 0.68", "172 In2Ga2 0.978 1.76 0.9 0.60", "173 InGa2 0.987 1.81 0.3 0.89"], "mean_eV": 0.98, "standard_deviation_eV": 0.38, "mean_by_metals_eV": {"GaZn2": "0.72 at 4 sites", "InGaZn": "0.80 at 6 sites", "Ga2Zn": "0.82 at 8 sites", "In2Zn": "0.83 at 3 sites", "In2Ga": "0.87 at 16 sites", "In2GaZn": "0.94 at 6 sites", "Ga3": "0.98 at 11 sites", "InGa2": "0.99 at 22 sites", "In3Ga": "1.06 at 3 sites", "In2Ga2": "1.26 at 4 sites", "InGa2Zn": "1.32 at 4 sites", "In3Zn": "1.34 at 3 sites"}}, "cell's_gap_eV": {"r²SCAN": 1.7, "HSE06": 2.83, "DD-PBE0": 3.84, "HISS": 3.78, "HSE06, relaxed": 2.9}, "lowest_at_charge_+1": [{"site": "O 147 (In2GaZn)", "its_metals_in_the_perfect_film_(and_how_many_O_each_has)": "Zn at 1.97 Å (5 O), Ga at 1.98 Å (5 O), In at 2.24 Å (5 O), In at 2.41 Å (5 O)", "hydrogen_is": "a hydroxyl", "hydrogen": [{"nearest_O_Å": 0.97, "next_O_Å": 2.36, "between_those_O_Å": 2.9, "nearest_O's_metals": "Zn at 2.01 Å (4 O), In at 2.28 Å (6 O), In at 2.30 Å (6 O)", "Bader_charge_e": 0.59}], "H's_wavenumbers_cm⁻¹": [3689, 864, 647], "film's_change": {"furthest_move": "O by 0.88 Å", "move_over_0.5_Å": "4 O, 1 In and 2 Ga", "bonds_broken": "1 In–O and 3 Ga–O", "bonds_made": "4 In–O"}, "atoms_within_3.5_Å_xyz": "H 0.00 0.00 0.00; O -0.50 -0.79 0.23; O -0.73 1.08 -1.96; Zn -2.29 -0.18 0.94; O 2.25 0.23 -1.40; In 0.44 -2.56 -0.85; In 0.08 -1.64 2.29; O 0.10 2.87 0.23; Zn -1.53 2.42 -0.65; Ga 1.01 1.13 -2.55; O -1.38 -0.18 2.70; O -0.71 -1.78 -2.37; Ga -1.83 -0.27 -2.49; O 1.43 -2.59 0.96; O -2.73 1.62 0.66", "formation_energy_eV": {"r²SCAN": -1.24, "HSE06": -1.07, "DD-PBE0": -0.69, "HISS": -0.91, "HSE06, relaxed": -1.02}}, {"site": "O 147 (In2GaZn)", "its_metals_in_the_perfect_film_(and_how_many_O_each_has)": "Zn at 1.97 Å (5 O), Ga at 1.98 Å (5 O), In at 2.24 Å (5 O), In at 2.41 Å (5 O)", "hydrogen_is": "a hydroxyl", "hydrogen": [{"nearest_O_Å": 0.969, "next_O_Å": 2.4, "between_those_O_Å": 2.89, "nearest_O's_metals": "Zn at 2.03 Å (4 O), In at 2.26 Å (5 O), In at 2.30 Å (6 O)", "Bader_charge_e": 0.59}], "H's_wavenumbers_cm⁻¹": [3694, 851, 657], "film's_change": {"furthest_move": "O by 0.94 Å", "move_over_0.5_Å": "2 O and 1 In", "bonds_broken": "1 Ga–O", "bonds_made": "1 In–O and 1 Ga–O"}, "atoms_within_3.5_Å_xyz": "H 0.00 0.00 0.00; O -0.50 -0.81 0.20; O -0.82 1.05 -2.00; Zn -2.29 -0.23 0.94; O 2.18 0.18 -1.48; In 0.47 -2.56 -0.93; In 0.08 -1.76 2.17; O 0.05 2.85 0.17; Ga 0.92 1.10 -2.57; Zn -1.60 2.41 -0.69; O -1.35 -0.32 2.72; O -0.81 -1.83 -2.36; O 1.48 -2.64 0.87; Ga -1.92 -0.32 -2.49; O -2.71 1.58 0.69; O 2.83 1.46 1.22", "formation_energy_eV": {"r²SCAN": -1.22, "HSE06": -1.0, "DD-PBE0": -0.59, "HISS": -0.7, "HSE06, relaxed": -0.96}}], "lowest_H⁻_at_charge_−1,_from_169_starts": [{"hydrogen_is": "H on metal", "hydrogen": [{"nearest_O_Å": 2.55, "its_metals": "In at 1.96 Å (5 O), In at 2.02 Å (4 O)", "Bader_charge_e": -0.49}], "H's_wavenumbers_cm⁻¹": [1287, 848, 640], "film's_change": {"furthest_move": "O by 0.66 Å", "move_over_0.5_Å": "1 O"}, "atoms_within_3.5_Å_xyz": "H 0.00 0.00 0.00; In -0.63 -0.66 1.73; In 0.36 1.67 -1.07; O -2.27 -1.17 -0.04; Ga -1.65 -0.85 -1.86; O 1.29 0.13 2.30; O -1.18 0.90 -2.22; O 2.38 1.23 -0.65; O -1.77 1.05 2.10; O 0.63 2.95 0.52; O 0.18 -2.64 1.71; Zn -3.04 0.67 0.63; O -0.38 -1.94 -2.51; In 2.27 1.89 1.48; Ga 3.11 -0.28 -1.45", "formation_energy_eV": {"r²SCAN": 0.79, "HSE06": 0.71, "DD-PBE0": 0.28, "HISS": 0.38, "HSE06, relaxed": 0.66}}, {"hydrogen_is": "H on metal", "hydrogen": [{"nearest_O_Å": 2.398, "its_metals": "Ga at 1.86 Å (4 O), In at 1.96 Å (5 O)", "Bader_charge_e": -0.5}], "H's_wavenumbers_cm⁻¹": [1241, 1049, 619], "film's_change": {"furthest_move": "Ga by 0.25 Å"}, "atoms_within_3.5_Å_xyz": "H 0.00 0.00 0.00; Ga -0.69 -0.04 1.73; In -1.24 -0.99 -1.15; O -2.10 -0.84 0.81; O 1.06 -0.18 2.33; O 2.71 -0.94 0.04; O -0.36 -0.06 -2.86; O 1.41 2.37 0.93; O -1.23 1.80 1.94; O -2.55 1.16 -1.07; Ga 1.97 -1.63 1.60; O 0.06 -2.71 -1.33; Ga -2.22 2.25 0.40; Ga 0.80 3.06 -0.85; In 3.10 1.19 0.14; O 0.61 -2.92 1.56; O 2.29 2.02 -1.54", "formation_energy_eV": {"r²SCAN": 0.9, "HSE06": 0.77, "DD-PBE0": 0.33, "HISS": 0.4, "HSE06, relaxed": 0.72}}, {"hydrogen_is": "H on metal", "hydrogen": [{"nearest_O_Å": 2.55, "its_metals": "Ga at 1.53 Å (3 O)", "Bader_charge_e": -0.36}], "H's_wavenumbers_cm⁻¹": [2031, 798, 606], "film's_change": {"furthest_move": "O by 1.07 Å", "move_over_0.5_Å": "6 O and 2 Ga", "bonds_broken": "2 In–O and 3 Ga–O", "bonds_made": "3 In–O"}, "atoms_within_3.5_Å_xyz": "H 0.00 0.00 0.00; Ga 0.31 -1.08 1.03; Ga 1.99 1.10 -0.78; O -1.27 1.02 -1.97; O 2.17 0.91 1.03; O 1.97 -0.49 -1.70; O -1.25 -1.21 2.10; O -2.45 1.11 0.58; Ga -1.53 2.31 -0.61; O 0.77 -2.75 0.26; O -2.47 -1.50 -0.45; O 1.05 2.57 -1.22; Ga -2.48 -0.37 -1.85; O 1.34 -1.12 2.60; O -0.07 -2.09 -2.54; Ga -3.00 -0.59 1.25", "formation_energy_eV": {"r²SCAN": 1.03, "HSE06": 0.81, "DD-PBE0": 0.33, "HISS": 0.16, "HSE06, relaxed": 0.76}, "notes": ["It came from the search at a single site, whose runs are in that one's record.", "The film doesn't go back once this form is undone, but in r²SCAN stays 0.07 eV over where it began, which could hide a gain of its own."]}], "level_(+1/−1)_with_H⁻_alone_at_−1,_from_the_conduction_edge_eV": {"r²SCAN": 1.02, "HSE06": 0.89, "DD-PBE0": 0.48, "HISS": 0.54, "HSE06, relaxed": 0.84}, "methods_agree_on_its_sign": true, "lowest_hydroxyls_beside_two_trapped_electrons_at_charge_−1,_from_387_starts": [{"hydrogen_is": "a hydroxyl", "hydrogen": [{"nearest_O_Å": 0.983, "next_O_Å": 1.84, "between_those_O_Å": 2.8, "nearest_O's_metals": "In at 2.29 Å (6 O), In at 2.38 Å (5 O), In at 2.41 Å (6 O)", "Bader_charge_e": 0.58}], "trapped_electrons": {"of_the_highest_filled_level": "In with 4 O has 13% (and gains 0.56 e), Zn with 3 O has 13% (and gains 0.37 e), Zn with 3 O has 12% (and gains 0.30 e)", "closest_of_those_metals": "Zn–Zn at 2.62 Å, against 3.15 in the perfect film"}, "H's_wavenumbers_cm⁻¹": [3349, 1050, 913], "film's_change": {"furthest_move": "O by 3.41 Å", "move_over_0.5_Å": "7 O, 3 In and 1 Ga", "bonds_broken": "3 In–O, 1 Ga–O and 2 Zn–O", "bonds_made": "7 In–O"}, "atoms_within_3.5_Å_xyz": "H 0.00 0.00 0.00; O 0.17 0.61 0.75; O -0.74 -0.81 -1.49; Ga -2.09 0.28 -0.93; In 0.08 2.80 -0.18; In 1.56 -0.70 2.22; O -1.62 2.06 -1.04; O -2.71 0.04 0.89; In -1.20 0.46 2.59; O 1.89 0.70 -2.08; O 2.84 -0.48 0.64; Ga 2.75 0.94 -0.50; Zn 0.38 -0.05 -2.99; Zn -0.30 -2.71 -1.34; O -0.30 -1.49 2.63; Zn -0.62 -2.86 1.26; O 2.15 2.55 0.24", "formation_energy_eV": {"r²SCAN": 0.13, "HSE06": 0.05, "DD-PBE0": -0.37, "HISS": -0.24, "HSE06, relaxed": 0.0}, "notes": ["It came from the search at a single site, whose runs are in that one's record.", "The film doesn't go back once this form is undone, but in r²SCAN stays 0.20 eV over where it began, which could hide a gain of its own."]}, {"hydrogen_is": "a hydroxyl", "hydrogen": [{"nearest_O_Å": 0.978, "next_O_Å": 1.91, "between_those_O_Å": 2.85, "nearest_O's_metals": "In at 2.19 Å (6 O), In at 2.31 Å (6 O)", "Bader_charge_e": 0.58}], "trapped_electrons": {"of_the_highest_filled_level": "In with 3 O has 17% (and gains 0.57 e), Ga with 3 O has 16% (and gains 0.56 e)", "closest_of_those_metals": "In–Ga at 2.76 Å, against 3.47 in the perfect film"}, "H's_wavenumbers_cm⁻¹": [3461, 1055, 788], "film's_change": {"furthest_move": "O by 3.33 Å", "move_over_0.5_Å": "2 O", "bonds_broken": "2 In–O and 1 Ga–O", "bonds_made": "2 In–O"}, "atoms_within_3.5_Å_xyz": "H 0.00 0.00 0.00; O 0.32 0.49 0.78; O -0.89 -0.33 -1.66; Ga -1.91 1.00 -0.89; O 0.47 -2.43 0.12; In 1.57 -1.01 1.78; O -2.59 0.40 0.89; Zn -0.55 -2.20 -1.64; Ga 2.58 1.23 -0.51; In -1.05 0.75 2.62; O 1.83 0.99 -2.14; O 3.02 -0.12 0.63; In -0.20 3.07 -0.28; Zn 0.32 0.34 -3.09; O -0.26 -1.24 2.86; Zn -0.83 -2.59 1.56; O 1.92 2.84 0.15", "formation_energy_eV": {"r²SCAN": 0.43, "HSE06": 0.34, "DD-PBE0": -0.06, "HISS": 0.21, "HSE06, relaxed": 0.3}, "notes": ["The film doesn't go back once this form is undone, but in r²SCAN stays 0.39 eV over where it began, which could hide a gain of its own."]}, {"hydrogen_is": "a hydroxyl", "hydrogen": [{"nearest_O_Å": 0.976, "next_O_Å": 1.89, "between_those_O_Å": 2.83, "nearest_O's_metals": "Ga at 2.13 Å (6 O), In at 2.28 Å (6 O), In at 2.34 Å (6 O)", "Bader_charge_e": 0.58}], "trapped_electrons": {"of_the_highest_filled_level": "In with 3 O has 36% (and gains 0.91 e), In with 5 O has 6% (and gains 0.13 e)", "closest_of_those_metals": "In–In at 3.29 Å, against 3.93 in the perfect film"}, "H's_wavenumbers_cm⁻¹": [3511, 1063, 808], "film's_change": {"furthest_move": "O by 1.63 Å", "move_over_0.5_Å": "7 O, 2 In, 1 Zn and 2 Ga", "bonds_broken": "3 In–O, 3 Ga–O and 1 Zn–O", "bonds_made": "5 In–O, 1 Ga–O and 1 Zn–O"}, "atoms_within_3.5_Å_xyz": "H 0.00 0.00 0.00; O 0.05 0.96 -0.14; O -0.69 -1.67 0.55; Ga -0.53 -0.91 2.25; Ga 1.75 1.46 1.06; O 2.61 0.02 0.26; In -1.36 1.18 -1.91; O 0.86 0.34 2.48; Ga -1.99 -1.70 -0.87; O -1.19 -0.95 -2.38; In -1.41 2.11 1.28; O -2.80 -0.04 -0.57; In 2.18 -0.02 -1.93; O -1.95 0.30 2.26; In 0.68 -3.14 -0.02; O -1.89 2.74 -0.63; O 2.34 -2.24 -1.03; O 0.57 2.83 1.80", "formation_energy_eV": {"r²SCAN": 0.52, "HSE06": 0.33, "DD-PBE0": -0.09, "HISS": 0.03, "HSE06, relaxed": 0.28}, "notes": ["Here, in r²SCAN, the highest filled level lies over the conduction edge or within 0.3 eV of it, so in a larger cell the band may take its electrons.", "The film doesn't go back once this form is undone, but in r²SCAN stays 0.08 eV over where it began, which could hide a gain of its own."]}, {"hydrogen_is": "a hydroxyl", "hydrogen": [{"nearest_O_Å": 0.973, "next_O_Å": 1.78, "between_those_O_Å": 2.72, "nearest_O's_metals": "Ga at 1.97 Å (5 O), In at 2.12 Å (6 O)", "Bader_charge_e": 0.59}], "trapped_electrons": {"of_the_highest_filled_level": "In with 4 O has 20% (and gains 0.61 e), In with 4 O has 16% (and gains 0.48 e)", "closest_of_those_metals": "In–In at 2.93 Å, against 3.58 in the perfect film"}, "H's_wavenumbers_cm⁻¹": [3496, 1015, 848], "film's_change": {"furthest_move": "O by 3.32 Å", "move_over_0.5_Å": "1 O", "bonds_broken": "3 In–O and 1 Ga–O", "bonds_made": "1 In–O and 1 Ga–O"}, "atoms_within_3.5_Å_xyz": "H 0.00 0.00 0.00; O -0.84 0.48 0.12; O 1.67 -0.56 0.27; Ga 1.00 -1.18 1.89; Ga -1.63 0.41 1.93; In -2.30 -0.56 -1.03; In 1.99 1.66 0.11; O 0.12 0.30 2.61; O -0.93 -2.26 -1.16; In 0.65 1.45 -2.49; O -1.24 0.46 -2.65; O -0.35 -2.46 1.79; O 0.41 2.96 0.90; O -3.06 -0.35 0.99; Ga 2.50 -1.99 -0.62", "formation_energy_eV": {"r²SCAN": 0.56, "HSE06": 0.34, "DD-PBE0": -0.07, "HISS": 0.09, "HSE06, relaxed": 0.3}, "notes": ["The film doesn't go back once this form is undone, but in r²SCAN stays 1.37 eV over where it began, which could hide a gain of its own."]}], "that_level_with_the_lower_of_H⁻_and_a_hydroxyl_beside_two_trapped_electrons_eV": {"r²SCAN": 0.69, "HSE06": 0.56, "DD-PBE0": 0.16, "HISS": 0.33, "HSE06, relaxed": 0.51}, "methods_agree_on_that_one's_sign": true, "notes": ["The defect was undone at 40 minima of charge +1, and the film gained under 0.05 eV at each."], "run_times": ["rough r²SCAN relaxations of a search, in our DFT code, 81 runs (174 to 175 atoms): 9 to 86 s each on one H200.", "r²SCAN single points at the search's sites, with the search for lower states, in our DFT code, 5 runs (175 atoms): 35 to 125 s each on one H200.", "r²SCAN relaxation and single point, in our DFT code, 8 runs (174 to 175 atoms): 13 to 22 s each on one H200.", "single points in HSE06, DD-PBE0, HISS, with the search for lower states, in our DFT code, 16 runs (174 to 175 atoms): 38 to 61 s each on one H200.", "HSE06 relaxation and single point, in our DFT code, 8 runs (174 to 175 atoms): 24 to 35 s each on one H200.", "single points in r²SCAN, HSE06, DD-PBE0, HISS, with the search for lower states, in our DFT code (174 atoms): 136 s on one H200.", "single points in HSE06, with the search for lower states, in our DFT code (174 atoms): 39 s on one H200.", "the whole cell's rough r²SCAN force constants, by finite differences, in our DFT code, 11 runs (175 atoms): 128 to 260 s each on one H200.", "r²SCAN saddle search and single point, in our DFT code, 8 runs (175 atoms): 13 to 23 s each on one H200.", "HSE06 saddle search and single point, in our DFT code, 8 runs (175 atoms): 30 to 88 s each on one H200.", "the molecule H₂ in each method, in our DFT code (2 atoms): 59 s on one H200.", "r²SCAN force constants by finite differences, in our DFT code, 5 runs (175 atoms): 11 to 20 s each on one H200.", "rough r²SCAN relaxations of a search, in our DFT code, 102 runs (174 to 175 atoms): 162 to 2,697 s each on 4 vCPUs (AMD EPYC, Intel Xeon).", "r²SCAN relaxation and single point, in our DFT code, 6 runs (174 to 175 atoms): 210 to 380 s each on 8 vCPUs (AMD EPYC, Intel Xeon).", "single points in HSE06, DD-PBE0, HISS, with the search for lower states, in our DFT code, 2 runs (175 atoms): 1,523 to 1,720 s each on 16 vCPUs (AMD EPYC 9755).", "HSE06 relaxation and single point, in our DFT code, 2 runs (175 atoms): 808 to 857 s each on 16 vCPUs (AMD EPYC 9755).", "r²SCAN force constants by finite differences, in our DFT code, 3 runs (175 atoms): 424 to 833 s each on 8 vCPUs (AMD EPYC, Intel Xeon).", "single points in HSE06, DD-PBE0, HISS, with the search for lower states, in our DFT code (175 atoms): 47 s on one H100.", "HSE06 relaxation and single point, in our DFT code (175 atoms): 27 s on one H100."]}